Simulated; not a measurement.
{"subject": "Diffusion of Cu in place of Si, with one Si vacancy, along the Σ5 (310)[001] symmetric tilt boundary of CoSi2 (fluorite)", "series": ["Vacancies, alone or with a guest, diffusing along the Σ5 (310)[001] symmetric tilt boundary of CoSi2 (fluorite), in which the moving element changes", "Diffusion of Cu in place of Si, with one Si vacancy, along grain boundaries of CoSi2 (fluorite), in which the boundary changes"], "method": "Plane-wave PAW r²SCAN, at a cutoff of 510 eV, with no spin–orbit coupling, zero-point energy, tunnelling or entropy. The periodic cell has 174 sites and one defect, 8.4 Å from its images. Its size is fixed, as are the atoms at its second boundary, 12.4 Å away. The perfect crystal's cell has 96 sites, and meshes that are about as dense. A learned potential proposed the defect's forms and the hops between them, some of several atoms at once, within about 4.5 Å of the boundary. An optimiser of ours then relaxed on r²SCAN's forces the forms that might be lowest, and the forms and saddles of the lowest routes, aiming at 0.03 eV/Å, on 4 k-points and with a Gaussian smearing of 0.25 eV. Those runs had no spin. It passed by those of the host's hops that the potential, corrected by the case's DFT results, put about 0.3 eV or more under their route's top. For some lesser hop it found only a path that stays under the route's top, and no saddle. Hops in which atoms pass from site to site in a ring round the cell, or that take an antisite about half its width from the rest of the defect, were left out. Each relaxed hop was traced from end to end, in steps that move no atom by more than about 1 Å, so a short one may have no points but its ends and its top. No frequencies were calculated. Each energy is a single point on 26 k-points, with a search for lower electronic states, extrapolated from a smearing of 0.15 eV. There the program solves a few k-points and interpolates to the rest, and the search's trials take a coarser mesh. The other methods are such single points on r²SCAN's deciding structures, on 26 k-points, scaled to their own volume of CoSi2: PBEsol (390 eV, lengths × 0.9993) and RPBE (390 eV, lengths × 1.0144). Lengths, charges and moments are r²SCAN's. A route is a chain of hops that carries Cu on without end, at least partly along the named direction, and its migration barrier is its highest point over that defect's lowest form. A guest and its vacancy or extra atom travel together, within about half the cell's width, so routes on which they part are left out. The perfect crystal's search was also given the hops of a route that a separate search of ours had found. Of the host's atoms only Si was sent from site to site, so forms and routes with antisites weren't sought, though any that turned up count. They could raise or lower the barrier. Each migration barrier counts from the lowest state in its own cell, so where the boundary binds the mover it can have a higher one than the crystal and still carry more.", "known_errors": "In random cases without a gap, a second search, twice as hard and on another potential, changed the easiest direction's value by 0.03 eV on average (2% of the mean value), and by over 0.1 eV in 4 of 32, and the other direction's by 0.02 eV on average (1% of the mean value), and by over 0.1 eV in 3 of 32. In tests, mostly of metals' grain boundaries, a new search in a cell of about twice the area changed the easiest direction's value by 0.15 eV on average (8% of the mean value), and by over 0.1 eV in 7 of 12, and the other direction's by 0.13 eV on average (6% of the mean value), and by over 0.1 eV in 3 of 11. One ordered boundary or interface at 0 K isn't a real one, which is more disordered and has many routes. ", "lab_check": "Too few measurements could be compared to pass or fail our migration barriers in conducting compounds. The mean error of r²SCAN was 1.56 eV for 3 loosely measured activation energies of guests in films of TiN (205% of their size, with all of ours too high). Such measurements disagree widely, and a film may have open gaps between its grains.", "clean_boundary": {"method": "r²SCAN", "crystal": "fluorite", "sigma": 5, "disorientation_deg": 36.87, "energy_J_m2": 1.29, "excess_volume_A": 0.22, "roomiest_hole_radius_A": 2.49, "roomiest_hole_radius_in_the_bulk_A": 2.3, "repeat_in_coincidence_cells": 2, "found_by": "A search of 6,984 trials on interatomic potentials, ranked by the learned PET-MAD, varied the grains' slide, the boundary's number of atoms and its repeat, at the crystal's composition. r²SCAN relaxed the lowest candidates, and this is the lowest of those that ended soundly, or the simplest that ties with it. Another form lies within 3% of its energy."}, "doubts": ["At the boundary a lone Si vacancy's lowest form has antisites in r²SCAN. Those weren't sought systematically beside the guest, so the pair may be only metastable, and its values don't compare with that vacancy's.", "Some of these results are doubtful; see the notes after them."], "in_the_perfect_crystal": [{"defect": "Cu in place of Si, with one Si vacancy", "searched": {"PET-MAD": {"starts": 109, "forms": 21, "paths": 71}, "r²SCAN": {"forms": 10, "paths": 5, "further_tops_looked_at": 3}}, "forms": [{"form": "A", "Cu": {"neighbours_A": {"Co": [2.33, 2.33, 2.34, 2.36], "Si": [2.58, 2.65, 2.65, 2.69, 2.71, 2.72]}, "next_atom_beyond_those_A": 3.71, "Voronoi_volume_A3": 13.8, "from_the_nearest_Si_site_A": 0.06, "Bader_charge_e": 0.08}, "emptiest_Si_site_before_it_was_emptied": {"neighbours_A": {"Co": [2.3, 2.3, 2.3, 2.3], "Si": [2.66, 2.66, 2.66, 2.66, 2.66, 2.66]}, "next_atom_beyond_those_A": 3.76, "Voronoi_volume_A3": 13.5}, "nearest_atom_to_that_site_now_A": 2.1, "Cu_to_that_A": 3.71, "over_the_lowest_form_eV": {"r²SCAN": 0.0}}, {"form": "B", "Cu": {"neighbours_A": {"Co": [2.31, 2.31, 2.33, 2.33], "Si": [2.66, 2.66, 2.66, 2.67, 2.68]}, "next_atom_beyond_those_A": 3.72, "Voronoi_volume_A3": 14.5, "from_the_nearest_Si_site_A": 0.01, "Bader_charge_e": 0.05}, "emptiest_Si_site_before_it_was_emptied": {"neighbours_A": {"Co": [2.3, 2.3, 2.3, 2.3], "Si": [2.66, 2.66, 2.66, 2.66, 2.66, 2.66]}, "next_atom_beyond_those_A": 3.76, "Voronoi_volume_A3": 13.5}, "nearest_atom_to_that_site_now_A": 2.15, "Cu_to_that_A": 2.65, "over_the_lowest_form_eV": {"r²SCAN": 0.06}}, {"form": "C", "Cu": {"neighbours_A": {"Co": [2.41, 2.41, 2.41, 2.5], "Si": [2.47, 2.47, 2.47, 2.82, 2.83, 2.83]}, "next_atom_beyond_those_A": 3.57, "Voronoi_volume_A3": 14.0, "from_the_nearest_Si_site_A": 0.29, "Bader_charge_e": 0.04}, "emptiest_Si_site_before_it_was_emptied": {"neighbours_A": {"Co": [2.3, 2.3, 2.3, 2.3], "Si": [2.66, 2.66, 2.66, 2.66, 2.66, 2.66]}, "next_atom_beyond_those_A": 3.76, "Voronoi_volume_A3": 13.5}, "nearest_atom_to_that_site_now_A": 1.81, "Cu_to_that_A": 4.31, "over_the_lowest_form_eV": {"r²SCAN": 0.06}}, {"form": "D", "Cu": {"neighbours_A": {"Si": [2.37, 2.37, 2.39, 2.39, 2.58, 2.69], "Co": [2.65]}, "next_atom_beyond_those_A": 3.24, "Voronoi_volume_A3": 16.1, "from_the_nearest_Si_site_A": 2.0, "Bader_charge_e": -0.24}, "antisites": ["Cu on Co, 2.3 Å from the empty site"], "atoms_between_sites": ["Co"], "element_of_the_empty_site": "Si", "emptiest_Si_site_before_it_was_emptied": {"neighbours_A": {"Co": [2.3, 2.3, 2.3, 2.3], "Si": [2.66, 2.66, 2.66, 2.66, 2.66, 2.66]}, "next_atom_beyond_those_A": 3.76, "Voronoi_volume_A3": 13.5}, "nearest_atom_to_that_site_now_A": 2.03, "Cu_to_that_A": 2.03, "host_atoms_well_off_their_sites": 1, "over_the_lowest_form_eV": {"r²SCAN": 0.14}}], "main_hops": [{"hop": 1, "between_forms": ["B", "D"], "atoms_that_move_A": [["Co", 2.51], ["Cu", 2.0]], "Cu_at_the_top": {"neighbours_A": {"Si": [2.4, 2.4], "Co": [2.44, 2.51, 2.51, 2.53]}, "next_atom_beyond_those_A": 3.06, "Voronoi_volume_A3": 15.8, "Bader_charge_e": -0.03, "moment_muB": -0.0}, "top_over_its_two_ends_eV": {"r²SCAN": [1.28, 1.2]}, "top_over_the_lowest_form_eV": {"r²SCAN": 1.34}}], "lowest_route_in_any_direction": {"hops_in_a_repeat": 10, "repeat_A": 3.76, "highest_hop": 1, "migration_barrier_eV": {"r²SCAN": 1.34, "PBEsol": 1.32, "RPBE": 1.16}}}], "at_the_boundary": [{"defect": "Cu in place of Si, with one Si vacancy", "searched": {"PET-MAD": {"starts": 674, "forms": 434, "paths": 729}, "r²SCAN": {"forms": 55, "paths": 37, "further_tops_looked_at": 46}}, "forms": [{"form": "A", "Cu": {"height_A": 0.99, "neighbours_A": {"Co": [2.34], "Si": [2.36, 2.38, 2.43, 2.46, 2.54, 2.7]}, "next_atom_beyond_those_A": 3.23, "Voronoi_volume_A3": 14.8, "from_the_nearest_Si_site_A": 0.11, "Bader_charge_e": -0.28, "moment_muB": 0.0}, "emptiest_Si_site_before_it_was_emptied": {"height_A": 0.02, "neighbours_A": {"Co": [2.24, 2.26, 2.27], "Si": [2.42, 2.46, 2.46, 2.66]}, "next_atom_beyond_those_A": 2.93, "Voronoi_volume_A3": 13.5}, "nearest_atom_to_that_site_now_A": 2.21, "Cu_to_that_A": 3.5, "over_the_lowest_form_eV": {"r²SCAN": 0.0}}, {"form": "B", "Cu": {"height_A": 1.68, "neighbours_A": {"Co": [2.37, 2.45, 2.46, 2.49], "Si": [2.5, 2.51]}, "next_atom_beyond_those_A": 2.81, "Voronoi_volume_A3": 16.1, "from_the_nearest_Si_site_A": 0.41, "Bader_charge_e": 0.07}, "emptiest_Si_site_before_it_was_emptied": {"height_A": 0.02, "neighbours_A": {"Co": [2.24, 2.26, 2.27], "Si": [2.42, 2.46, 2.46, 2.66]}, "next_atom_beyond_those_A": 2.93, "Voronoi_volume_A3": 13.5}, "nearest_atom_to_that_site_now_A": 2.05, "Cu_to_that_A": 2.06, "over_the_lowest_form_eV": {"r²SCAN": 0.93}}, {"form": "C", "Cu": {"height_A": 0.23, "neighbours_A": {"Si": [2.38, 2.47, 2.55, 2.6, 2.68, 2.69, 2.79, 2.9], "Co": [2.47, 2.6, 2.63, 2.71, 2.74]}, "next_atom_beyond_those_A": 3.18, "Voronoi_volume_A3": 12.8, "from_the_nearest_Si_site_A": 2.35, "Bader_charge_e": 0.13}, "emptiest_Si_site_before_it_was_emptied": {"height_A": 0.02, "neighbours_A": {"Co": [2.24, 2.26, 2.27], "Si": [2.42, 2.46, 2.46, 2.66]}, "next_atom_beyond_those_A": 2.93, "Voronoi_volume_A3": 13.5}, "nearest_atom_to_that_site_now_A": 2.21, "Cu_to_that_A": 2.69, "over_the_lowest_form_eV": {"r²SCAN": 1.37}}, {"form": "D", "Cu": {"height_A": 0.88, "neighbours_A": {"Si": [2.35, 2.39, 2.43, 2.57, 2.63, 2.79], "Co": [2.47, 2.6, 2.66, 2.69, 2.81]}, "next_atom_beyond_those_A": 3.18, "Voronoi_volume_A3": 13.6, "from_the_nearest_Si_site_A": 1.16, "Bader_charge_e": 0.03}, "emptiest_Si_site_before_it_was_emptied": {"height_A": 1.23, "neighbours_A": {"Co": [2.22, 2.29, 2.37], "Si": [2.41, 2.53, 2.54, 2.58, 2.62, 2.8]}, "next_atom_beyond_those_A": 3.51, "Voronoi_volume_A3": 13.5}, "nearest_atom_to_that_site_now_A": 2.13, "Cu_to_that_A": 4.22, "over_the_lowest_form_eV": {"r²SCAN": 1.39}}, {"form": "E", "Cu": {"height_A": 0.9, "neighbours_A": {"Si": [2.34, 2.35, 2.4, 2.62, 2.62, 2.7], "Co": [2.45, 2.66, 2.7, 2.74, 2.87]}, "next_atom_beyond_those_A": 3.22, "Voronoi_volume_A3": 13.7, "from_the_nearest_Si_site_A": 1.22, "Bader_charge_e": 0.01}, "emptiest_Si_site_before_it_was_emptied": {"height_A": 2.03, "neighbours_A": {"Co": [2.27, 2.28, 2.38, 2.59], "Si": [2.42, 2.61, 2.63, 2.69, 2.75, 2.76]}, "next_atom_beyond_those_A": 3.55, "Voronoi_volume_A3": 13.8}, "nearest_atom_to_that_site_now_A": 2.01, "Cu_to_that_A": 4.39, "over_the_lowest_form_eV": {"r²SCAN": 1.49}}, {"form": "F", "Cu": {"height_A": 1.17, "neighbours_A": {"Co": [2.37, 2.53, 2.54], "Si": [2.39, 2.41, 2.5, 2.51, 2.53, 2.64]}, "next_atom_beyond_those_A": 3.44, "Voronoi_volume_A3": 13.5, "from_the_nearest_Si_site_A": 0.23, "Bader_charge_e": -0.08}, "emptiest_Si_site_before_it_was_emptied": {"height_A": 1.98, "neighbours_A": {"Co": [2.29, 2.31, 2.38, 2.5], "Si": [2.46, 2.59, 2.6, 2.61, 2.64, 2.69]}, "next_atom_beyond_those_A": 3.67, "Voronoi_volume_A3": 13.4}, "nearest_atom_to_that_site_now_A": 1.68, "Cu_to_that_A": 4.0, "host_atoms_well_off_their_sites": 1, "over_the_lowest_form_eV": {"r²SCAN": 1.61}}, {"form": "G", "Cu": {"height_A": 1.05, "neighbours_A": {"Co": [2.4, 2.49, 2.55], "Si": [2.42, 2.45, 2.56, 2.58, 2.71]}, "next_atom_beyond_those_A": 3.44, "Voronoi_volume_A3": 16.0, "from_the_nearest_Si_site_A": 0.24, "Bader_charge_e": 0.05}, "emptiest_Si_site_before_it_was_emptied": {"height_A": 1.17, "neighbours_A": {"Co": [2.21, 2.3, 2.38], "Si": [2.41, 2.56, 2.59, 2.6, 2.67, 2.79]}, "next_atom_beyond_those_A": 3.48, "Voronoi_volume_A3": 13.8}, "nearest_atom_to_that_site_now_A": 2.16, "Cu_to_that_A": 2.24, "over_the_lowest_form_eV": {"r²SCAN": 1.68}}], "main_hops": [{"hop": 1, "between_forms": ["one that isn't listed", "one that isn't listed"], "atoms_that_move_A": [["Cu", 2.14], ["Co", 1.74], ["Si", 1.64]], "Cu_at_the_top": {"height_A": 0.91, "neighbours_A": {"Si": [2.34, 2.41, 2.41, 2.6, 2.87, 2.96], "Co": [2.62, 2.73, 2.86, 2.88]}, "next_atom_beyond_those_A": 3.0, "Voronoi_volume_A3": 15.5, "Bader_charge_e": 0.08, "moment_muB": 0.01}, "top_over_the_lowest_form_eV": {"r²SCAN": 2.14}}, {"hop": 2, "between_forms": ["one that isn't listed", "one that isn't listed"], "atoms_that_move_A": [["Si", 2.64], ["Cu", 1.09]], "Cu_at_the_top": {"height_A": 0.44, "neighbours_A": {"Si": [2.32, 2.36, 2.57, 2.59, 2.74, 2.89, 2.91, 2.95], "Co": [2.45, 2.49, 2.66, 2.84]}, "next_atom_beyond_those_A": 3.27, "Voronoi_volume_A3": 13.1, "Bader_charge_e": 0.0}, "top_over_the_lowest_form_eV": {"r²SCAN": 2.26}}, {"hop": 3, "between_forms": ["B", "E"], "atoms_that_move_A": [["Si", 2.58], ["Cu", 2.14]], "Cu_at_the_top": {"height_A": 0.87, "neighbours_A": {"Co": [2.35, 2.37, 2.63, 2.83], "Si": [2.4, 2.43, 2.74, 2.94, 2.95]}, "next_atom_beyond_those_A": 3.21, "Voronoi_volume_A3": 15.6, "Bader_charge_e": 0.02}, "top_over_its_two_ends_eV": {"r²SCAN": [1.34, 0.78]}, "top_over_the_lowest_form_eV": {"r²SCAN": 2.27}}, {"hop": 4, "between_forms": ["D", "C"], "atoms_that_move_A": [["Cu", 3.51]], "Cu_at_the_top": {"height_A": 0.09, "neighbours_A": {"Si": [2.18, 2.23], "Co": [2.28, 2.3, 2.3]}, "next_atom_beyond_those_A": 2.85, "Voronoi_volume_A3": 15.6, "Bader_charge_e": -0.24}, "top_over_its_two_ends_eV": {"r²SCAN": [1.1, 1.12]}, "top_over_the_lowest_form_eV": {"r²SCAN": 2.49}}, {"hop": 5, "between_forms": ["F", "G"], "atoms_that_move_A": [["Si", 2.52], ["Si", 0.98]], "Si_at_the_top": {"height_A": 1.64, "neighbours_A": {"Co": [2.09, 2.13]}, "next_atom_beyond_those_A": 2.65, "Voronoi_volume_A3": 16.6, "Bader_charge_e": 0.68}, "top_over_its_two_ends_eV": {"r²SCAN": [0.95, 0.89]}, "top_over_the_lowest_form_eV": {"r²SCAN": 2.56}}], "lowest_route_along_[001]": {"hops_in_a_repeat": 25, "repeat_A": {"[001]": 10.63, "[1-30]": 0.0}, "highest_hop": 3, "migration_barrier_eV": {"r²SCAN": 2.27, "PBEsol": 2.13, "RPBE": 1.87}}, "lowest_route_along_[1-30]": {"hops_in_a_repeat": 18, "repeat_A": {"[001]": 0.0, "[1-30]": 8.4}, "highest_hop": 5, "migration_barrier_eV": {"r²SCAN": 2.56, "PBEsol": 2.21, "RPBE": 2.07}}}], "result": {"in the perfect crystal": {"migration_barrier_eV": {"r²SCAN": 1.34, "PBEsol": 1.32, "RPBE": 1.16}}, "along [001]": {"migration_barrier_eV": {"r²SCAN": 2.27, "PBEsol": 2.13, "RPBE": 1.87}}, "along [1-30]": {"migration_barrier_eV": {"r²SCAN": 2.56, "PBEsol": 2.21, "RPBE": 2.07}}, "segregation_energy_eV_negative_if_bound": {"r²SCAN": -2.8, "PBEsol": -2.57, "RPBE": -2.24}, "easiest_top_over_the_lowest_state_in_the_perfect_crystal_eV": {"r²SCAN": -0.53, "PBEsol": -0.44, "RPBE": -0.37}, "easiest_direction_less_the_perfect_crystal_eV": {"r²SCAN": 0.93, "PBEsol": 0.81, "RPBE": 0.7}, "agreement": "The methods agree on the sign. In r²SCAN, PBEsol and RPBE the migration barrier is higher along the boundary. They span 0.23 eV, or 25% of the largest.", "with_the_segregation_energy_counted": {"about": "That difference plus the segregation energy is the change in the activation energy of the flux that this defect carries, while it's dilute and in equilibrium with the perfect crystal. A strongly bound one soon fills its sites, and then gains less. Another defect may carry more.", "easiest_direction_less_the_perfect_crystal_eV": {"r²SCAN": -1.86, "PBEsol": -1.76, "RPBE": -1.53}, "agreement": "The methods agree on the sign. In r²SCAN, PBEsol and RPBE that flux has a lower activation energy along the boundary. They span 0.33 eV, or 18% of the largest."}, "log10_rates": {"about": "The common logarithm of (kT/h) exp(−E/kT), per second, with that migration barrier as E. The prefactor is assumed, and entropies and correlation are left out, so it may be off by a few powers of ten. It's for a defect that is already there.", "at_100_C": {"easiest direction": {"r²SCAN": -17.8, "PBEsol": -15.9, "RPBE": -12.4, "spread": 5.4}, "perfect crystal": {"r²SCAN": -5.2, "PBEsol": -4.9, "RPBE": -2.8, "spread": 2.4}}, "at_400_C": {"easiest direction": {"r²SCAN": -3.8, "PBEsol": -2.8, "RPBE": -0.9, "spread": 2.9}, "perfect crystal": {"r²SCAN": 3.1, "PBEsol": 3.3, "RPBE": 4.5, "spread": 1.4}}}}, "structures": {"of": "Cu in place of Si, with one Si vacancy, at the boundary, relaxed in r²SCAN", "cell_A": [[10.6311, 0.0, 0.0], [0.0, 8.4046, 0.0], [0.0, 0.0, 24.8159]], "boundary_at_z_A": 12.41, "symbols": "Co Co Co Co Co Co Co Co Co Co Si Si Si Si Si Si Si Si Si Si Si Si Si Si Si Si Si Si Si Si Co Co Co Co Co Co Co Co Co Co Co Co Co Co Co Co Co Co Co Co Co Co Co Co Co Co Co Co Co Co Co Co Co Co Co Co Co Co Co Co Co Co Co Co Co Co Co Co Si Si Si Si Si Si Si Si Si Si Si Si Si Si Si Si Si Si Si Si Si Si Si Si Si Si Si Si Si Si Si Si Si Si Si Si Si Si Si Si Si Si Si Si Si Si Si Si Si Si Si Si Si Si Si Si Si Si Si Si Si Si Si Si Si Si Si Si Si Si Si Si Si Si Si Si Si Si Si Si Si Si Si Si Si Si Si Si Si Si Si Si Si Si Cu", "lowest_form_A": [[2.72, 0.79, 0.03], [8.02, 0.85, 0.06], [5.47, 6.51, 1.22], [7.83, 4.4, 1.83], [2.63, 4.32, 1.97], [8.08, 4.06, 22.85], [5.45, 6.57, 23.54], [0.08, 6.29, 23.7], [10.61, 3.74, 24.37], [4.04, 4.79, 24.64], [3.66, 7.07, 0.01], [0.06, 6.96, 0.96], [9.3, 2.71, 1.14], [1.3, 2.67, 1.15], [3.94, 2.69, 1.15], [6.72, 2.5, 1.17], [1.42, 0.26, 1.95], [9.24, 0.24, 1.96], [4.04, 0.05, 1.97], [6.64, 0.03, 1.98], [1.36, 8.12, 22.98], [9.35, 8.11, 22.99], [9.25, 2.19, 23.51], [1.4, 2.17, 23.52], [6.73, 2.35, 23.58], [3.94, 2.54, 23.59], [6.38, 4.64, 24.62], [8.87, 5.31, 24.75], [1.8, 5.15, 24.79], [7.25, 7.15, 24.79], [5.31, 1.78, 2.72], [10.6, 1.85, 2.81], [2.66, 7.72, 3.64], [8.0, 7.73, 3.68], [10.6, 5.2, 4.43], [5.3, 5.15, 4.58], [7.93, 2.67, 5.32], [2.67, 2.65, 5.35], [10.62, 0.13, 6.2], [5.3, 0.15, 6.22], [2.65, 6.02, 7.04], [7.96, 6.05, 7.04], [-0.0, 3.54, 7.75], [5.3, 3.5, 7.96], [2.59, 0.94, 8.77], [7.96, 0.98, 8.79], [0.0, 6.96, 9.62], [5.29, 6.77, 9.65], [8.18, 4.39, 10.4], [2.49, 4.29, 10.48], [5.25, 1.86, 11.12], [10.62, 2.22, 11.18], [-0.03, 4.82, 11.79], [6.61, 3.62, 12.26], [7.92, 7.69, 12.47], [2.68, 7.57, 12.47], [5.15, 1.79, 13.59], [2.76, 3.99, 14.25], [8.01, 4.09, 14.38], [5.31, 6.61, 15.14], [0.03, 6.59, 15.17], [7.95, 0.71, 16.0], [2.65, 0.69, 16.07], [0.03, 3.22, 16.81], [5.33, 3.26, 16.95], [2.68, 5.75, 17.72], [7.97, 5.78, 17.74], [0.01, 8.27, 18.56], [5.33, 8.27, 18.6], [7.98, 2.39, 19.42], [2.66, 2.37, 19.42], [10.62, 4.87, 20.2], [5.32, 4.9, 20.33], [8.04, 7.48, 21.15], [2.67, 7.44, 21.16], [10.63, 1.37, 21.95], [5.32, 1.63, 22.03], [2.46, 4.04, 22.77], [9.25, 6.0, 2.77], [1.36, 6.0, 2.81], [3.98, 5.97, 2.88], [6.67, 6.01, 3.01], [9.23, 3.53, 3.62], [6.61, 3.49, 3.66], [1.34, 3.51, 3.66], [3.98, 3.47, 3.67], [1.31, 0.99, 4.5], [4.0, 0.98, 4.5], [6.62, 0.97, 4.51], [9.3, 1.0, 4.52], [1.32, 6.87, 5.33], [3.97, 6.86, 5.36], [9.3, 6.87, 5.36], [6.63, 6.88, 5.38], [1.34, 4.37, 6.12], [9.26, 4.37, 6.13], [3.98, 4.32, 6.23], [6.63, 4.33, 6.24], [9.27, 1.82, 7.01], [1.33, 1.81, 7.01], [3.96, 1.81, 7.08], [6.64, 1.83, 7.07], [1.31, 7.7, 7.87], [9.28, 7.73, 7.89], [3.98, 7.7, 7.94], [6.61, 7.7, 7.92], [9.34, 5.24, 8.65], [1.29, 5.21, 8.68], [6.7, 5.17, 8.72], [3.91, 5.15, 8.74], [9.31, 2.7, 9.41], [3.88, 2.67, 9.55], [1.3, 2.68, 9.41], [6.69, 2.77, 9.68], [3.92, 0.15, 10.53], [6.57, 0.1, 10.38], [9.32, 0.34, 10.58], [1.3, 0.33, 10.65], [1.47, 6.27, 11.11], [9.11, 6.33, 11.12], [3.92, 5.99, 11.2], [6.66, 5.87, 11.2], [4.13, 3.64, 12.24], [1.54, 3.31, 12.49], [8.92, 3.28, 12.43], [7.01, 1.37, 12.41], [1.31, 5.72, 13.52], [9.33, 5.76, 13.53], [6.7, 5.73, 13.58], [3.92, 5.86, 13.59], [9.25, 8.22, 14.35], [1.42, 8.21, 14.35], [6.56, 8.35, 14.36], [3.99, 8.37, 14.32], [1.39, 2.38, 15.2], [9.27, 2.4, 15.2], [6.61, 2.46, 15.21], [3.97, 2.4, 15.37], [1.39, 4.89, 16.01], [4.01, 4.92, 16.05], [9.3, 4.93, 16.05], [6.65, 4.93, 16.08], [9.31, 7.44, 16.86], [6.63, 7.44, 16.88], [4.01, 7.44, 16.88], [1.34, 7.41, 16.89], [9.3, 1.55, 17.7], [6.65, 1.56, 17.73], [1.33, 1.54, 17.73], [4.0, 1.54, 17.76], [9.31, 4.05, 18.51], [1.34, 4.06, 18.53], [6.66, 4.1, 18.6], [3.99, 4.08, 18.62], [1.34, 6.58, 19.41], [9.31, 6.6, 19.41], [6.66, 6.6, 19.46], [3.99, 6.59, 19.45], [9.31, 0.71, 20.21], [1.35, 0.67, 20.24], [6.64, 0.72, 20.27], [4.01, 0.72, 20.29], [1.28, 3.16, 21.06], [9.33, 3.18, 21.08], [3.92, 3.25, 21.1], [6.7, 3.25, 21.11], [1.32, 5.74, 21.84], [6.74, 5.72, 21.9], [9.34, 5.73, 21.91], [3.95, 5.67, 22.05], [6.66, 8.32, 22.75], [4.03, 8.32, 22.78], [0.04, 1.46, 13.39]], "top_of_the_easiest_route_A": [[2.72, 0.79, 0.03], [8.02, 0.85, 0.06], [5.47, 6.51, 1.22], [7.83, 4.4, 1.83], [2.63, 4.32, 1.97], [8.08, 4.06, 22.85], [5.45, 6.57, 23.54], [0.08, 6.29, 23.7], [10.61, 3.74, 24.37], [4.04, 4.79, 24.64], [3.66, 7.07, 0.01], [0.06, 6.96, 0.96], [9.3, 2.71, 1.14], [1.3, 2.67, 1.15], [3.94, 2.69, 1.15], [6.72, 2.5, 1.17], [1.42, 0.26, 1.95], [9.24, 0.24, 1.96], [4.04, 0.05, 1.97], [6.64, 0.03, 1.98], [1.36, 8.12, 22.98], [9.35, 8.11, 22.99], [9.25, 2.19, 23.51], [1.4, 2.17, 23.52], [6.73, 2.35, 23.58], [3.94, 2.54, 23.59], [6.38, 4.64, 24.62], [8.87, 5.31, 24.75], [1.8, 5.15, 24.79], [7.25, 7.15, 24.79], [5.31, 1.78, 2.72], [10.61, 1.85, 2.82], [2.65, 7.72, 3.64], [8.0, 7.72, 3.67], [10.6, 5.19, 4.42], [5.3, 5.14, 4.61], [7.93, 2.66, 5.33], [2.69, 2.64, 5.38], [10.64, 0.14, 6.23], [5.3, 0.14, 6.2], [2.62, 6.01, 7.01], [8.01, 6.02, 7.0], [0.01, 3.5, 7.78], [5.31, 3.5, 8.08], [2.65, 0.96, 8.82], [7.95, 1.01, 8.75], [-0.01, 7.0, 9.63], [5.32, 6.63, 9.56], [8.27, 4.44, 10.39], [2.44, 4.38, 10.44], [5.33, 2.19, 10.9], [10.58, 2.18, 11.33], [-0.05, 4.83, 11.76], [6.65, 3.62, 12.28], [7.91, 7.63, 12.55], [2.6, 7.43, 12.63], [5.08, 1.81, 13.4], [2.74, 3.96, 14.22], [8.01, 4.11, 14.38], [5.31, 6.64, 15.13], [0.01, 6.58, 15.21], [7.92, 0.75, 15.99], [2.65, 0.7, 16.07], [0.02, 3.23, 16.85], [5.33, 3.26, 16.89], [2.68, 5.75, 17.71], [7.96, 5.79, 17.75], [-0.0, 8.28, 18.55], [5.32, 8.28, 18.59], [7.97, 2.39, 19.41], [2.67, 2.38, 19.41], [10.62, 4.88, 20.2], [5.31, 4.9, 20.31], [8.03, 7.48, 21.15], [2.67, 7.45, 21.16], [10.63, 1.37, 21.95], [5.32, 1.63, 22.03], [2.46, 4.04, 22.77], [9.25, 6.0, 2.77], [1.37, 6.0, 2.81], [3.99, 5.96, 2.89], [6.66, 6.0, 3.02], [9.23, 3.52, 3.62], [6.61, 3.48, 3.66], [1.36, 3.5, 3.67], [3.98, 3.47, 3.68], [1.31, 0.98, 4.51], [4.0, 0.97, 4.5], [6.62, 0.97, 4.5], [9.32, 1.0, 4.53], [1.31, 6.87, 5.32], [3.97, 6.86, 5.35], [9.32, 6.88, 5.34], [6.64, 6.87, 5.38], [1.32, 4.35, 6.12], [9.3, 4.34, 6.12], [3.99, 4.31, 6.26], [6.63, 4.32, 6.26], [9.27, 1.82, 7.02], [1.36, 1.79, 7.06], [3.98, 1.81, 7.09], [6.62, 1.83, 7.05], [1.34, 7.72, 7.9], [9.27, 7.74, 7.9], [3.97, 7.67, 7.89], [6.65, 7.68, 7.9], [9.39, 5.25, 8.64], [1.26, 5.24, 8.67], [6.81, 5.18, 8.71], [3.84, 5.17, 8.72], [9.36, 2.68, 9.47], [3.72, 2.78, 9.53], [1.26, 2.68, 9.51], [6.92, 2.87, 9.6], [5.28, 0.23, 10.14], [9.23, 0.36, 10.63], [1.28, 0.33, 10.66], [1.46, 6.31, 11.13], [9.1, 6.38, 11.14], [3.9, 6.07, 11.18], [6.68, 5.86, 11.19], [4.1, 3.73, 12.19], [1.57, 3.4, 12.41], [8.89, 3.36, 12.42], [6.92, 1.22, 12.16], [10.61, 1.45, 13.38], [1.28, 5.71, 13.54], [9.33, 5.78, 13.53], [6.7, 5.76, 13.57], [3.91, 5.84, 13.6], [9.2, 8.19, 14.37], [1.4, 8.19, 14.4], [6.53, 8.39, 14.3], [3.96, 8.38, 14.27], [1.36, 2.4, 15.2], [9.27, 2.44, 15.21], [6.57, 2.47, 15.08], [3.99, 2.38, 15.3], [1.38, 4.89, 16.01], [4.0, 4.92, 16.03], [9.28, 4.92, 16.07], [6.65, 4.95, 16.06], [9.28, 7.46, 16.87], [6.62, 7.45, 16.87], [4.01, 7.44, 16.88], [1.33, 7.42, 16.89], [9.28, 1.56, 17.7], [6.64, 1.57, 17.72], [1.33, 1.55, 17.73], [4.0, 1.55, 17.74], [9.29, 4.06, 18.53], [1.35, 4.06, 18.55], [6.64, 4.09, 18.58], [4.0, 4.07, 18.59], [1.34, 6.59, 19.4], [9.31, 6.6, 19.41], [6.65, 6.6, 19.46], [3.99, 6.59, 19.44], [9.3, 0.71, 20.2], [1.35, 0.68, 20.23], [6.64, 0.73, 20.27], [4.01, 0.72, 20.29], [1.28, 3.16, 21.05], [9.33, 3.18, 21.08], [3.93, 3.25, 21.1], [6.69, 3.25, 21.11], [1.32, 5.75, 21.84], [6.73, 5.72, 21.89], [9.33, 5.73, 21.91], [3.96, 5.67, 22.04], [6.66, 8.32, 22.75], [4.03, 8.32, 22.77], [3.43, 0.94, 11.54]]}, "notes_on_the_results": {"doubts": ["For Cu in place of Si, with one Si vacancy, in the perfect crystal: its route in any direction passes a form with an atom on another element's site, and such routes weren't sought systematically.", "For Cu in place of Si, with one Si vacancy, in the perfect crystal: the final single point at its highest point in any direction is magnetic, which lowers it by 0.06 eV in r²SCAN, and it wasn't relaxed in that state."]}, "run_times": ["search for forms and paths on the learned potential PET-MAD, 2 runs (95 to 173 atoms): 45 to 14,238 s each on 16 vCPUs (AMD EPYC, AMD EPYC 9755).", "r²SCAN relaxations of forms, paths and saddles in the DFT code, 74 runs (95 to 173 atoms): 13 to 140 s each on one H100.", "force constants on the learned potential PET-MAD, from which DFT's optimiser starts, 67 runs (95 to 173 atoms): 30 to 270 s each on 8 vCPUs (AMD EPYC, AMD EPYC 9755, Intel Xeon).", "search for forms and paths on the learned potential PET-MAD, 22 runs (95 to 173 atoms): 2 to 3,207 s each on 8 vCPUs (AMD EPYC, AMD EPYC 9755, Intel Xeon).", "r²SCAN relaxations of forms, paths and saddles in the DFT code, 9 runs (95 to 173 atoms): 143 to 10,003 s each on 8 vCPUs (AMD EPYC, AMD EPYC 9755, Intel Xeon).", "r²SCAN single point, with a search for lower electronic states, in the DFT code, 13 runs (95 to 173 atoms): 36 to 71 s each on one H100.", "PBEsol stresses of the perfect crystal, for its lattice, in the DFT code (3 atoms): 6 s on 16 vCPUs (AMD EPYC).", "PBEsol single point, with a search for lower electronic states, in the DFT code, 4 runs (173 atoms): 21 to 28 s each on one H100.", "RPBE stresses of the perfect crystal, for its lattice, in the DFT code (3 atoms): 6 s on 16 vCPUs (AMD EPYC).", "RPBE single point, with a search for lower electronic states, in the DFT code, 4 runs (173 atoms): 23 to 38 s each on one H100.", "r²SCAN single point, with a search for lower electronic states, in the DFT code (174 atoms): 42 s on one H200.", "PBEsol single point, with a search for lower electronic states, in the DFT code (174 atoms): 25 s on one H200.", "RPBE single point, with a search for lower electronic states, in the DFT code (174 atoms): 19 s on one H200.", "r²SCAN single point, with a search for lower electronic states, in the DFT code, 5 runs (95 to 96 atoms): 340 to 787 s each on 8 vCPUs (AMD EPYC, AMD EPYC 9755).", "r²SCAN single point, with a search for lower electronic states, in the DFT code, in which at least one calculation stopped for want of memory (95 atoms): 882 s on 8 vCPUs (AMD EPYC 9755).", "PBEsol single point, with a search for lower electronic states, in the DFT code, 4 runs (95 to 96 atoms): 149 to 309 s each on 8 vCPUs (AMD EPYC, AMD EPYC 9755).", "RPBE single point, with a search for lower electronic states, in the DFT code, 4 runs (95 to 96 atoms): 137 to 431 s each on 8 vCPUs (AMD EPYC, AMD EPYC 9755)."]}